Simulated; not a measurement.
{"formula": "MgHfNiPt", "space_group": "F-43m", "property": "magnetic ground state among collinear orders", "method": {"name": "r²SCAN", "program": "dft", "known_error": "On metals of V to Ni other than oxides and halides in our tests, it told rightly whether a magnet has a net moment or is an antiferromagnet in 82 of 96, made strong magnets' net moments 14% too large on average, and gave moments to 13 of 22 that have no magnetic order. Its competing phases and elements may have used any of our builds. Put on one zero, their energies agreed within 0.13 meV per atom in nine of ten, but about one magnetic run in fifty ended in another state."}, "notes": ["The moments are spins alone, and a site's is that within a sphere whose radius is about 0.4 of its atom's shortest bond.", "The values with spin–orbit coupling rest on a further run, with no atom moved and the spins started along c. All the others leave it out.", "Plain r²SCAN's moments in the antiferromagnetic metals that we tested were about right where the measured ones are large, but 1 to 2 μB too high where those are about 2 μB or less. Plain r²SCAN also gives moments, small or large, to many metals that have no magnetic order."], "caution": "Some of these results are doubtful; see the notes after them.", "structure": {"cell": {"a": 6.338}, "sites": [["Mg", "4a", 0, 0, 0], ["Hf", "4b", 0.5, 0.5, 0.5], ["Ni", "4c", 0.25, 0.25, 0.25], ["Pt", "4d", 0.75, 0.75, 0.75]], "relaxed_in": "r²SCAN", "starting_structure": "a calculated one from the Alexandria database"}, "values": {"magnetic_order": "antiferromagnetic", "kind_of_order_is_decided_in_this_method": true, "net_moment_μB_per_formula_unit": 0.0, "site_moments_μB": {"Ni": [0.41, -0.41]}, "with_spin_orbit": {"sizes_of_spin_moments_μB": {"Ni": 0.4}}, "without_it_on_the_same_k_points": {"sizes_of_spin_moments_μB": {"Ni": 0.37}}, "list_of_orders": [{"order": "the ground state's order (spins opposed in half of the Ni–Ni pairs at 4.48 Å)", "energy_meV_per_magnetic_atom": -2.8}, {"order": "no moments", "energy_meV_per_magnetic_atom": 0}]}, "ground_state": {"method": "r²SCAN", "program": "dft", "energy_above_hull_meV_per_atom": 64}, "notes_on_the_results": {"notes": ["By their coarse meshes of k-points, the list's energies can be several meV off.", "Spins are opposed in half of the Ni–Ni pairs at 4.48 Å and in all at 6.34 Å. The spins form alternating (111) layers, 3.7 Å apart. Only some starts reach its moments, and DFT often gives such a metal moments that the real one lacks, so this one's may not be real.", "This is the lowest state found from six collinear starts. The list's distances and energies, per Ni, are from rougher runs with fewer k-points, on the structure relaxed from parallel spins. With the full k-points, and relaxed only where that promised a gain, this state lies 5.8 meV per Ni below the state without moments. Relaxing this order promised next to no gain, so its structure is the one to which the parallel start relaxed."]}}